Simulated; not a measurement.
{"material": "amorphous SiO₂/largely crystalline HfO₂ with an oxide layer of 50% B and 50% Ba, at 10.9×10¹⁴ cations/cm²", "family": "thinner and thicker dipole layers between amorphous silica and largely crystalline hafnia", "design": {"dopant": "B", "codopant": "Ba", "share": 50, "cations": 12}, "added_cations_1e14_per_cm2": {"B": 5.44, "Ba": 5.44}, "method": "Learned potentials made this structure. NEP89 quenched the two films, and PET-MAD relaxed them, and then, with every mass set to 25 u, melted the middle of the stack at 5000 K, held it at 3200 K for 4.5 ps, cooled it to 1400 K in 9 ps and then to 100 K, and relaxed it. r²SCAN at 500 eV (PAW, Γ point, dipole correction) then relaxed it for up to 12 steps, towards 0.12 eV/Å. Atoms tagged 0 stayed where the potentials put them, and those tagged 2 moved as one body. The undoped stacks' and crystalline oxides' values were calculated beforehand in the DFT code, with the same PAW files. A threshold shift is the vacuum step of a blank, which is the same stack with a layer of HfO₂, less this stack's. The blank's layer has as many cations as this one. What HSE06 adds to the blank is taken from a blank with eight. No cell was tested for whether bonds still join the silica to the hafnia.", "check_against_measurements": "At this dose the method failed its check. With La, Al and Y, mean shifts from the blank were 0.37 V off, where predicting no shift gives 0.29, though the three came out in the measured order. From the stack with no layer, which wasn't the check's zero, they were 0.20 V off. The measured values were interpolated or scaled from other doses, and the other elements and quantities are unchecked at this one. No measured shift was compared for B. No measured shift was compared for Ba.", "limits": "There is no silicon channel, gate metal or fixed charge, and the layer was put at the interface by hand. The potentials have no explicit long-range electrostatics. PET-MAD's energies favour large dipoles more than r²SCAN's do, so it probably exaggerates differences between layers. The slab's free faces can set its gap. The melt's height is fixed by an assumed volume for each oxide, which the added thickness mostly repeats.", "note": "This is one small glass. Its step scatters from glass to glass by 0.6 to 1.2 V, depending on the layer, so only the mean of many is a prediction. A state's shares are as the DFT code divides it among the atoms, and another division would give other shares.", "zero_of_the_shifts": "The blank only adds HfO₂ to HfO₂, which should shift nothing, yet its vacuum step lies 0.41 ± 0.05 V from that of the stack with no layer, for an unknown cause. So the zero of these shifts is unsure by about that much, and those from the blank were mostly more negative than the measured ones.", "threshold_shift_of_all_cells_V": {"mean": -1.171, "standard_error": 0.091, "cells": 126, "mean_from_the_stack_with_no_layer": -0.758}, "r2SCAN": {"vacuum_step_hafnia_less_silica_eV": -1.856, "slab_gap_eV": 3.72, "highest_filled_state_shares": {"O": 0.93, "Si": 0.0, "Hf": 0.01, "B": 0.02, "Ba": 0.03}, "lowest_empty_state_shares": {"O": 0.39, "Si": 0.0, "Hf": 0.61, "B": 0.0, "Ba": 0.0}, "threshold_shift_V": 0.419, "largest_force_left_eV_per_angstrom": 1.348, "dopants": {"B": {"effective_coordination_number": 2.72, "oxygen_bond_angstrom": 1.352, "share_of_its_oxygens_on_Si": 0.0, "share_of_its_oxygens_on_Hf": 0.43}, "Ba": {"effective_coordination_number": 5.56, "oxygen_bond_angstrom": 2.762, "share_of_its_oxygens_on_Si": 0.33, "share_of_its_oxygens_on_Hf": 0.37}}, "Si_O_Si_bridges": 47, "oxygens_on_one_Si": 3, "O_O_bonds": 0}, "structure_from_the_learned_potentials": {"cell_angstrom": [10.5, 10.5, 30.0], "elements": "O O O O Si O Si O O O O O Si O O Si Si Si O Si Si O O O Si O Si O O Si O O O Si O O O O O Si Si O O Si O O O O O Si Si O O O O O O Si Si O Si O O O Si Si O O Si O O Si O Hf Hf O O O O O O O O O O O O Hf O O Hf Hf O O O Hf Hf O O Hf O Hf Hf O Hf Hf Hf Hf O O Hf O Hf O O O O O O O O O O Hf O O O O Hf Hf Hf Hf O O O O Hf O Hf O O Hf O O B O O O Ba O O O B O O B O O O Ba O B Ba B B Ba O O O Ba Ba", "tags": "010011110010000101000110111100010010000011101100100010111111000110101101212112222211122112221222111211121121112222121111211121222112122222212111111111111111111111111111111", "positions_angstrom": [[7.958, 3.794, 7.412], [6.318, 8.56, 9.723], [5.118, 6.359, 5.112], [9.864, 5.05, 5.861], [3.112, 9.239, 9.366], [0.74, 3.027, 9.541], [3.433, 4.223, 10.79], [5.862, 10.396, 11.705], [9.252, 0.925, 7.563], [0.346, 1.408, 5.43], [4.686, 3.36, 11.407], [6.62, 9.999, 7.426], [1.799, 3.466, 8.374], [5.679, 4.941, 7.2], [5.818, 0.955, 5.253], [0.648, 9.626, 10.59], [1.825, 1.175, 6.108], [6.398, 8.865, 11.312], [1.164, 7.209, 6.319], [4.845, 2.131, 5.803], [5.746, 4.946, 5.568], [6.392, 3.601, 9.463], [6.906, 2.162, 11.728], [1.703, 10.051, 6.113], [0.571, 3.318, 11.123], [5.462, 7.727, 12.037], [8.678, 5.493, 11.546], [7.172, 4.722, 11.663], [5.318, 7.782, 7.441], [0.31, 5.913, 6.893], [3.46, 8.271, 5.767], [2.019, 3.988, 11.58], [8.858, 8.914, 8.592], [5.643, 9.071, 8.375], [3.707, 7.925, 10.044], [2.117, 8.838, 8.192], [7.311, 4.863, 5.103], [4.976, 3.59, 5.051], [1.847, 2.175, 7.396], [2.095, 8.552, 6.593], [9.479, 7.522, 9.231], [0.451, 2.011, 12.08], [7.877, 0.652, 9.911], [9.296, 1.217, 5.934], [9.02, 6.139, 12.946], [3.168, 3.859, 9.209], [4.357, 10.012, 8.693], [9.771, 6.56, 7.918], [8.659, 6.534, 10.252], [6.4, 3.652, 7.884], [5.002, 7.804, 5.841], [8.697, 2.614, 5.358], [0.252, 8.088, 10.163], [8.28, 0.032, 5.384], [10.394, 0.188, 9.681], [8.657, 0.908, 12.679], [3.963, 5.698, 11.116], [8.981, 0.036, 8.891], [7.481, 0.557, 11.541], [2.13, 5.493, 14.597], [6.719, 10.214, 5.788], [3.318, 1.574, 5.53], [5.481, 2.404, 7.314], [9.783, 4.282, 11.277], [10.252, 0.756, 12.899], [8.514, 4.124, 5.915], [2.239, 10.006, 10.482], [6.064, 8.851, 5.164], [6.3, 3.461, 11.046], [7.912, 9.252, 11.69], [1.253, 4.799, 7.625], [3.931, 7.263, 11.493], [6.288, 2.439, 23.125], [1.038, 0.827, 19.51], [7.753, 2.437, 24.518], [10.215, 0.754, 21.28], [10.088, 6.056, 19.199], [1.035, 5.94, 23.128], [1.036, 9.444, 23.125], [1.038, 2.443, 23.134], [9.011, 9.453, 22.927], [3.8, 7.693, 24.884], [10.436, 9.471, 19.336], [7.319, 2.558, 19.465], [2.912, 9.182, 15.238], [6.606, 4.185, 24.947], [3.763, 9.454, 22.928], [8.88, 2.254, 20.837], [2.097, 5.598, 19.751], [3.798, 4.191, 24.894], [5.176, 7.688, 23.418], [7.758, 5.936, 24.516], [5.81, 5.078, 15.93], [1.361, 7.692, 24.937], [9.014, 2.44, 22.935], [5.17, 0.69, 23.417], [6.134, 7.877, 18.482], [2.844, 3.089, 14.561], [6.655, 0.934, 17.223], [10.42, 0.693, 23.42], [5.052, 0.682, 21.303], [8.786, 9.327, 20.595], [3.858, 9.404, 20.879], [6.611, 7.688, 24.943], [1.044, 7.588, 19.466], [6.287, 0.68, 19.234], [7.758, 9.441, 24.514], [3.78, 2.307, 20.787], [7.53, 9.484, 18.852], [7.714, 0.565, 20.814], [2.508, 5.94, 24.514], [6.285, 9.439, 23.128], [2.506, 2.441, 24.522], [9.045, 4.192, 24.891], [2.096, 2.809, 19.744], [1.354, 0.69, 24.946], [2.534, 0.472, 20.759], [2.152, 8.18, 18.004], [2.5, 7.898, 20.787], [7.558, 4.744, 20.078], [9.045, 0.689, 24.892], [10.172, 7.699, 21.266], [4.543, 4.191, 21.192], [8.835, 6.084, 20.817], [6.602, 0.69, 24.943], [4.73, 2.026, 19.112], [3.796, 0.693, 24.89], [1.357, 4.194, 24.949], [10.423, 7.692, 23.415], [3.86, 6.1, 20.71], [3.311, 9.583, 17.065], [10.422, 4.189, 23.423], [7.663, 7.612, 20.473], [9.012, 5.942, 22.931], [9.05, 7.694, 24.884], [3.765, 5.937, 22.931], [2.507, 9.444, 24.512], [3.763, 2.445, 22.936], [5.17, 4.186, 23.422], [10.063, 4.137, 21.187], [6.287, 5.936, 23.132], [0.669, 4.22, 19.374], [4.986, 7.741, 21.37], [6.485, 4.176, 17.962], [2.421, 4.274, 14.482], [4.887, 6.44, 19.104], [4.838, 9.617, 19.134], [0.31, 9.865, 12.154], [7.57, 3.552, 14.351], [9.468, 5.369, 16.212], [10.081, 2.302, 19.191], [6.08, 1.557, 14.96], [7.085, 3.88, 19.15], [5.048, 8.393, 16.911], [2.918, 7.654, 12.632], [9.49, 6.64, 16.419], [4.398, 0.802, 16.426], [0.156, 0.575, 14.408], [9.68, 7.866, 16.32], [0.529, 7.634, 13.695], [0.699, 4.151, 17.36], [6.472, 5.298, 17.089], [4.469, 7.097, 14.798], [10.089, 4.071, 16.563], [5.755, 1.078, 16.182], [3.732, 0.69, 13.703], [1.853, 0.492, 17.77], [9.467, 3.024, 16.077], [7.126, 6.458, 17.436], [3.746, 3.291, 17.193], [9.469, 0.399, 16.595]]}, "structure_after_r2SCAN": {"cell_angstrom": [10.5, 10.5, 30.0], "elements": "O O O O Si O Si O O O O O Si O O Si Si Si O Si Si O O O Si O Si O O Si O O O Si O O O O O Si Si O O Si O O O O O Si Si O O O O O O Si Si O Si O O O Si Si O O Si O O Si O Hf Hf O O O O O O O O O O O O Hf O O Hf Hf O O O Hf Hf O O Hf O Hf Hf O Hf Hf Hf Hf O O Hf O Hf O O O O O O O O O O Hf O O O O Hf Hf Hf Hf O O O O Hf O Hf O O Hf O O B O O O Ba O O O B O O B O O O Ba O B Ba B B Ba O O O Ba Ba", "tags": "010011110010000101000110111100010010000011101100100010111111000110101101212112222211122112221222111211121121112222121111211121222112122222212111111111111111111111111111111", "positions_angstrom": [[7.958, 3.794, 7.412], [6.326, 8.561, 9.717], [5.118, 6.359, 5.112], [9.864, 5.05, 5.861], [3.12, 9.221, 9.36], [0.72, 3.047, 9.527], [3.449, 4.205, 10.774], [5.855, 10.427, 11.654], [9.252, 0.925, 7.563], [0.346, 1.408, 5.43], [4.692, 3.33, 11.403], [6.62, 9.999, 7.426], [1.799, 3.466, 8.374], [5.679, 4.941, 7.2], [5.818, 0.955, 5.253], [0.67, 9.578, 10.588], [1.825, 1.175, 6.108], [6.368, 8.882, 11.301], [1.164, 7.209, 6.319], [4.845, 2.131, 5.803], [5.746, 4.946, 5.568], [6.38, 3.595, 9.458], [6.93, 2.163, 11.717], [1.703, 10.051, 6.113], [0.578, 3.31, 11.118], [5.411, 7.752, 12.011], [8.689, 5.501, 11.535], [7.177, 4.731, 11.628], [5.318, 7.782, 7.441], [0.31, 5.913, 6.893], [3.46, 8.271, 5.767], [2.034, 3.971, 11.558], [8.858, 8.914, 8.592], [5.643, 9.071, 8.375], [3.706, 7.881, 9.99], [2.117, 8.838, 8.192], [7.311, 4.863, 5.103], [4.976, 3.59, 5.051], [1.847, 2.175, 7.396], [2.095, 8.552, 6.593], [9.487, 7.52, 9.224], [0.497, 1.956, 12.02], [7.919, 0.64, 9.915], [9.296, 1.217, 5.934], [8.984, 6.129, 12.952], [3.176, 3.836, 9.197], [4.357, 10.012, 8.693], [9.771, 6.56, 7.918], [8.672, 6.53, 10.245], [6.4, 3.652, 7.884], [5.002, 7.804, 5.841], [8.697, 2.614, 5.358], [0.279, 8.056, 10.126], [8.28, 0.032, 5.384], [10.444, 0.151, 9.659], [8.688, 0.901, 12.647], [3.996, 5.673, 11.085], [9.018, 0.03, 8.892], [7.5, 0.558, 11.531], [2.201, 5.538, 14.482], [6.719, 10.214, 5.788], [3.318, 1.574, 5.53], [5.481, 2.404, 7.314], [9.789, 4.263, 11.323], [10.281, 0.714, 12.849], [8.514, 4.124, 5.915], [2.263, 9.969, 10.499], [6.064, 8.851, 5.164], [6.313, 3.455, 11.04], [7.869, 9.247, 11.73], [1.253, 4.799, 7.625], [3.89, 7.238, 11.453], [6.415, 2.726, 22.942], [1.208, 1.117, 19.318], [7.88, 2.723, 24.334], [10.373, 1.02, 21.101], [10.211, 6.331, 19.049], [1.162, 6.226, 22.945], [1.162, 9.73, 22.941], [1.165, 2.729, 22.951], [9.138, 9.739, 22.744], [3.926, 7.98, 24.7], [10.603, 9.755, 19.134], [7.449, 2.84, 19.36], [3.099, 9.403, 15.033], [6.732, 4.471, 24.764], [3.889, 9.74, 22.745], [9.054, 2.53, 20.662], [2.253, 5.88, 19.528], [3.924, 4.478, 24.711], [5.302, 7.974, 23.235], [7.885, 6.223, 24.333], [6.0, 5.345, 15.809], [1.487, 7.978, 24.753], [9.14, 2.727, 22.752], [5.296, 0.976, 23.234], [6.306, 8.21, 18.352], [2.922, 3.16, 14.456], [6.771, 1.204, 17.096], [10.546, 0.979, 23.236], [5.201, 0.971, 21.116], [8.966, 9.61, 20.41], [3.985, 9.698, 20.712], [6.738, 7.974, 24.76], [1.176, 7.858, 19.189], [6.433, 0.972, 19.112], [7.885, 9.727, 24.33], [3.912, 2.596, 20.597], [7.711, 9.793, 18.668], [7.885, 0.829, 20.652], [2.634, 6.226, 24.33], [6.412, 9.725, 22.945], [2.633, 2.727, 24.339], [9.172, 4.478, 24.707], [2.252, 3.092, 19.526], [1.48, 0.976, 24.763], [2.68, 0.772, 20.602], [2.276, 8.389, 17.712], [2.649, 8.214, 20.49], [7.667, 5.037, 19.963], [9.172, 0.975, 24.709], [10.306, 7.991, 21.09], [4.674, 4.488, 20.997], [8.987, 6.367, 20.646], [6.729, 0.976, 24.759], [4.871, 2.295, 18.938], [3.922, 0.979, 24.707], [1.484, 4.48, 24.765], [10.55, 7.979, 23.232], [4.012, 6.389, 20.485], [3.472, 9.796, 16.842], [10.548, 4.475, 23.239], [7.814, 7.894, 20.237], [9.139, 6.229, 22.748], [9.176, 7.98, 24.701], [3.892, 6.224, 22.748], [2.633, 9.73, 24.329], [3.889, 2.731, 22.753], [5.297, 4.472, 23.239], [10.205, 4.416, 21.01], [6.413, 6.222, 22.948], [0.792, 4.51, 19.161], [5.111, 8.023, 21.188], [6.59, 4.425, 17.866], [2.492, 4.335, 14.343], [5.084, 6.731, 18.894], [5.044, 9.841, 18.993], [0.294, 9.799, 12.143], [7.814, 3.719, 14.258], [9.235, 5.408, 16.265], [10.23, 2.569, 19.018], [6.242, 1.73, 14.8], [7.202, 4.157, 19.055], [5.279, 8.639, 16.739], [2.855, 7.605, 12.574], [8.804, 6.735, 16.571], [4.542, 1.026, 16.271], [0.157, 0.564, 14.364], [9.396, 7.863, 16.333], [0.488, 7.68, 13.923], [0.718, 4.466, 17.207], [6.658, 5.464, 16.951], [4.52, 7.23, 14.659], [10.072, 4.292, 16.434], [5.895, 1.308, 16.027], [3.968, 0.916, 13.462], [2.101, 0.73, 17.641], [9.728, 3.134, 15.867], [7.468, 6.631, 17.274], [3.738, 3.423, 17.013], [9.462, 0.486, 16.5]]}, "run_times": ["melt and quench of 2 cells with the learned potential PET-MAD, 64 runs (171 atoms): 2,115 to 7,243 s each on 4 vCPUs (AMD EPYC, Intel Xeon).", "r²SCAN relaxation, 126 runs (171 atoms): 145 to 894 s each on 16 vCPUs (AMD EPYC, Intel Xeon).", "HSE06 single point, 4 runs (171 atoms): 556 to 896 s each on 16 vCPUs (AMD EPYC, Intel Xeon)."]}